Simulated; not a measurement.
{"material": "amorphous In₄₂Ga₂₈Sn₁₉Zn₁₁ oxide", "family": "amorphous oxide semiconductors", "design": {"base": "In", "second": "Zn", "second_percent": 11, "third": "Sn", "third_percent": 19, "fourth": "Ga", "fourth_percent": 28}, "nominal_atomic_percent": {"Ga": 11.02, "In": 16.54, "O": 60.63, "Sn": 7.48, "Zn": 4.33}, "method": "One cell of this glass, which learned potentials quenched from the melt and DFT then relaxed. One cell's values scatter about the glass's. Springs kept the hot anions from pairing. So fast a quench leaves more disorder than a real glass has, and the composition may really crystallise or unmix. VASP then calculated the cells in r²SCAN+rVV10 at one k-point, without spin. A cell counts as relaxed if no force is over 0.15 eV/Å. A learned potential proposes how the ions follow a strain or a field, and directions in which it slides are pinned. That can leave one cell's modulus a fifth too high. The moduli are Voigt's averages, an upper bound. Neighbours are counted within 1.32 times the cation's usual distance to its three nearest anions, and their means are over the cations. The mean bond length averages each kind of bond's median. The formation energy is from the elements' crystals and molecules, whose runs had their own cutoff and k-meshes, with no correction. The electrons' responses are plain r²SCAN's. ε∞ is from our DFT code, by perturbation theory on a 3×3×3 mesh, with the cells as VASP had relaxed them. The ions' part of κ is VASP's, with Born charges from a finite field at one k-point. The spectrum is VASP's, of independent electrons on a 3×3×3 mesh, with the empty bands raised by HSE06's shift. Tauc's line is fitted where α is 30,000 to 200,000 per cm, and no gap is given where it ends well below the cells' lowest transitions. The index is at 633 nm, from our DFT code's ε∞, with that spectrum's dispersion.", "check_against_measurements": {"summary": "Against measurements on dense films and bulk glasses of oxides and oxynitrides, this method's mean error, and its root-mean-square error in a change, were: density 1% low and 5% (45 cases); Young's modulus 18% low and 21% (29 cases); index 1% high and 3% (34 cases); dielectric constant κ 3% low and 37% (76 cases); Tauc gap 13% low and 23% (31 cases, and 1 with no value). Over amorphous materials of all sorts, they were 1% high and 2% for 50 bond lengths, and 1% high and 13% for 53 coordination numbers. No formation energy or thermal conductivity was compared. Those cases had ε∞ from VASP's finite field at one k-point, so the index and κ with our DFT code's ε∞ haven't been compared with measurements.", "properties": {"density": {"bar": "met", "least_change_taken_as_resolved": "12%"}, "Young's modulus": {"bar": "missed, with an error in a change of 21% (23% among films), against a bar of 11% and 64% for predicting no change", "least_change_taken_as_resolved": "26%"}, "refractive index": {"bar": "missed, with an error in a change of 4.1% among films, against a bar of 3.5% and 19% for predicting no change", "least_change_taken_as_resolved": "7%"}, "dielectric constant κ": {"bar": "missed, with an error in a change of 37% (45% among films), against a bar of 15% and 90% for predicting no change", "least_change_taken_as_resolved": "57%"}, "mean bond length": {"bar": "missed, with an error in a change of 2.7% among films, against a bar of 2% and 22% for predicting no change", "least_change_taken_as_resolved": "4%"}, "mean coordination number": {"bar": "missed, with an error in a change of 13% (15% among films), against a bar of 10% and 69% for predicting no change", "least_change_taken_as_resolved": "17%"}}}, "atoms_in_the_cell": {"Ga": 11, "In": 17, "O": 62, "Sn": 8, "Zn": 4}, "density_g_per_cm3": 6.488, "youngs_modulus_gpa": 121.679, "mean_coordination": 5.325, "mean_bond_length_angstrom": 2.065, "formation_energy_ev_per_atom": -1.837, "static_dielectric_constant": 15.989, "refractive_index": 2.116, "bulk_modulus_gpa": 118.114, "shear_modulus_gpa": 45.802, "electronic_dielectric_constant": 4.263, "hse06_gap_between_levels_at_gamma_ev": 2.471, "failures": [], "structure_from_the_learned_potential": {"cubic_cell_side_angstrom": 10.826, "positions_angstrom": {"Ga": [[1.884, 8.765, 6.999], [6.828, 2.083, 4.931], [8.526, 1.507, 2.706], [1.517, 8.156, 2.843], [4.998, 8.683, 7.22], [3.917, 3.387, 4.57], [4.022, 7.331, 4.757], [0.108, 0.921, 7.841], [6.799, 5.542, 6.088], [2.801, 0.295, 8.544], [2.089, 0.508, 5.143]], "In": [[9.334, 4.406, 3.945], [8.223, 5.495, 0.241], [5.917, 3.308, 8.509], [0.064, 0.295, 0.411], [3.164, 5.615, 2.22], [6.732, 9.622, 4.206], [7.113, 7.483, 8.897], [2.431, 2.979, 0.275], [9.195, 7.416, 3.335], [6.397, 8.909, 1.008], [7.95, 10.537, 7.507], [2.29, 3.249, 7.672], [6.181, 6.036, 3.17], [4.584, 5.96, 9.926], [5.615, 3.236, 1.553], [5.167, 0.666, 10.229], [3.793, 0.317, 2.657]], "O": [[9.777, 2.869, 2.61], [1.636, 4.18, 2.008], [10.685, 8.858, 3.127], [3.988, 4.56, 0.521], [2.104, 6.684, 3.913], [0.528, 0.89, 4.15], [7.645, 1.722, 8.214], [9.645, 5.785, 2.08], [4.622, 4.297, 3.154], [2.927, 4.327, 5.79], [4.606, 1.321, 8.257], [1.09, 10.118, 8.304], [8.514, 2.747, 5.071], [3.394, 10.37, 10.2], [3.778, 10.781, 4.727], [4.176, 1.721, 1.086], [5.271, 8.566, 5.393], [8.988, 0.955, 1.018], [1.264, 9.599, 5.413], [4.596, 7.799, 0.209], [6.384, 2.534, 10.469], [8.849, 8.666, 5.239], [10.563, 2.785, 7.757], [10.147, 6.354, 10.013], [0.538, 9.164, 0.153], [6.592, 5.374, 9.537], [5.133, 2.455, 5.52], [8.582, 10.768, 3.664], [0.392, 7.631, 7.291], [1.108, 4.372, 10.242], [7.775, 5.678, 4.472], [7.245, 7.976, 2.87], [6.376, 9.404, 8.173], [1.244, 5.062, 7.523], [6.938, 10.61, 10.584], [1.812, 7.039, 1.302], [9.886, 0.656, 9.428], [2.812, 7.189, 6.247], [7.364, 7.077, 6.86], [6.928, 3.938, 6.866], [1.335, 1.503, 1.425], [6.7, 0.312, 5.739], [6.928, 4.828, 1.699], [9.051, 8.54, 8.358], [9.03, 3.708, 10.111], [2.608, 9.463, 2.074], [0.473, 3.986, 4.617], [4.462, 7.144, 2.962], [5.129, 5.829, 5.349], [2.77, 2.13, 3.794], [2.089, 7.732, 9.297], [10.297, 6.396, 5.0], [1.954, 1.31, 6.82], [4.934, 7.084, 8.143], [3.499, 9.76, 7.331], [4.044, 4.331, 8.436], [7.64, 7.563, 0.058], [2.076, 1.891, 9.314], [6.793, 2.1, 3.02], [5.635, 10.171, 2.478], [9.305, 5.294, 7.421], [9.738, 0.21, 6.564]], "Sn": [[10.518, 4.584, 8.859], [0.069, 8.164, 9.28], [10.185, 10.164, 4.751], [9.357, 7.216, 6.65], [0.904, 2.631, 3.115], [2.719, 8.623, 0.152], [8.286, 1.74, 10.138], [1.294, 5.63, 5.559]], "Zn": [[3.983, 5.703, 7.028], [4.774, 0.65, 6.334], [0.442, 5.556, 0.883], [8.79, 3.147, 6.955]]}}, "structure_relaxed_by_dft": {"cubic_cell_side_angstrom": 10.8, "positions_angstrom": {"Ga": [[1.88, 8.736, 6.977], [6.804, 2.085, 4.943], [8.498, 1.515, 2.713], [1.507, 8.144, 2.842], [4.988, 8.656, 7.199], [3.909, 3.386, 4.567], [4.006, 7.324, 4.733], [0.115, 0.921, 7.819], [6.781, 5.528, 6.084], [2.794, 0.289, 8.529], [2.089, 0.505, 5.126]], "In": [[9.317, 4.407, 3.922], [8.205, 5.479, 0.232], [5.902, 3.274, 8.477], [0.066, 0.279, 0.436], [3.163, 5.605, 2.212], [6.704, 9.614, 4.191], [7.089, 7.49, 8.894], [2.421, 2.964, 0.279], [9.171, 7.407, 3.311], [6.385, 8.889, 1.015], [7.935, 10.504, 7.491], [2.28, 3.244, 7.675], [6.174, 6.03, 3.17], [4.584, 5.934, 9.9], [5.601, 3.233, 1.541], [5.162, 0.654, 10.216], [3.769, 0.328, 2.636]], "O": [[9.759, 2.877, 2.585], [1.641, 4.169, 2.007], [10.645, 8.859, 3.098], [3.987, 4.545, 0.518], [2.102, 6.673, 3.911], [0.511, 0.903, 4.151], [7.637, 1.718, 8.185], [9.625, 5.773, 2.068], [4.618, 4.29, 3.144], [2.909, 4.318, 5.789], [4.592, 1.325, 8.255], [1.083, 10.069, 8.282], [8.509, 2.736, 5.038], [3.39, 10.33, 10.179], [3.774, 10.726, 4.698], [4.159, 1.723, 1.07], [5.276, 8.539, 5.372], [8.972, 0.945, 1.029], [1.256, 9.561, 5.381], [4.601, 7.781, 0.196], [6.376, 2.528, 10.447], [8.816, 8.655, 5.233], [10.546, 2.788, 7.736], [10.115, 6.345, 9.976], [0.535, 9.13, 0.157], [6.593, 5.36, 9.507], [5.099, 2.436, 5.537], [8.55, 10.74, 3.657], [0.382, 7.6, 7.265], [1.113, 4.362, 10.21], [7.77, 5.674, 4.472], [7.221, 7.964, 2.871], [6.345, 9.401, 8.172], [1.237, 5.059, 7.516], [6.953, 10.589, 10.552], [1.807, 7.017, 1.296], [9.878, 0.648, 9.41], [2.815, 7.174, 6.242], [7.329, 7.075, 6.855], [6.903, 3.902, 6.824], [1.348, 1.487, 1.437], [6.686, 0.308, 5.74], [6.925, 4.818, 1.704], [9.024, 8.538, 8.338], [9.017, 3.686, 10.091], [2.604, 9.443, 2.066], [0.473, 3.987, 4.604], [4.458, 7.141, 2.932], [5.113, 5.808, 5.317], [2.765, 2.12, 3.794], [2.09, 7.702, 9.266], [10.276, 6.401, 4.975], [1.943, 1.302, 6.813], [4.918, 7.06, 8.125], [3.498, 9.753, 7.297], [4.039, 4.306, 8.427], [7.636, 7.551, 0.075], [2.042, 1.872, 9.303], [6.753, 2.103, 3.024], [5.62, 10.169, 2.454], [9.268, 5.285, 7.387], [9.718, 0.21, 6.544]], "Sn": [[10.482, 4.578, 8.837], [0.072, 8.153, 9.249], [10.156, 10.143, 4.736], [9.319, 7.205, 6.626], [0.902, 2.627, 3.111], [2.717, 8.588, 0.151], [8.268, 1.715, 10.118], [1.281, 5.628, 5.558]], "Zn": [[3.98, 5.675, 7.008], [4.754, 0.62, 6.329], [0.438, 5.534, 0.879], [8.779, 3.124, 6.925]]}}, "run_times": ["r²SCAN response to a field in our DFT code, 4 runs (99 to 102 atoms): 28 to 35 s each on one H100."]}